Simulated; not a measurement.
{"formula": "Cs2Co(SO4)2·6H2O", "space_group": "P2_1/c", "property": "relaxed structure and formation energy", "method": {"name": "r²SCAN+U (U = 2.3 eV on Co)", "program": "dft", "known_error": "On oxides and halides with a U in our tests, it missed measured formation enthalpies by 0.03 eV per atom and volumes by 1% on average. Its competing phases and elements may have used any of our builds. Put on one zero, their energies agreed within 0.13 meV per atom in nine of ten, but about one magnetic run in fifty ended in another state."}, "notes": ["A learned potential took the relaxation's first steps, and DFT finished it. No distortion of lower symmetry was looked for, except any that an order of spins or orbitals brings, so the crystal may be unstable against one.", "The hull is built from a list of measured and predicted phases of these elements, in the same method. Most of those were relaxed by a learned potential and then loosely by DFT, which in a few left the potential's cell as it was.", "The energies of the metals with a U, and of O₂, F₂ and Cl₂, each have a shift that is fitted to measured formation enthalpies.", "The formation energy leaves out zero-point energy, which matters with so much hydrogen.", "A label such as H1 counts that element's sites, in the structure's order.", "The formation energy is relative to bcc Cs, Co's fitted energy, H₂ molecules, orthorhombic S₈ and O₂'s fitted energy.", "Our list of phases has no other structure of this formula, so none was compared.", "In our tests on oxides, the gap in r²SCAN with a U missed measured ones by 0.5 eV on average, and was about as often too wide as too narrow.", "r²SCAN+U can choose the wrong magnetic order, or give one to a crystal that really has none."], "caution": "Some of these results are doubtful; see the notes after them.", "values": {"formation_energy_eV_per_atom": -1.436, "energy_above_hull_meV_per_atom": 0, "band_gap_eV": 4.06, "gap_is_direct": true, "least_direct_gap_eV": 4.06, "density_g_per_cm3": 2.86, "volume_Å3_per_atom": 11.71, "magnetic_order": "ferromagnetic", "kind_of_order_is_decided_in_this_method": false, "net_moment_μB_per_formula_unit": 3.0, "dimensions_of_bonding": 3, "is_polar": false, "nearest_neighbours_Å": {"H–O": 0.98, "S–O": 1.48, "Co–O": 2.08, "Cs–O": 3.05}, "neighbours": {"Cs": "10 O at 3.05 to 3.70 Å [1 more O at 3.88 Å]", "Co": "6 O (2 at 2.08 and 4 at 2.12 Å) [CoO₆ octahedron]", "H1, H2 and H4": "1 O at 0.98 Å, facing 1 O at 1.70 to 1.75 Å (O–H···O 170 to 175°)", "H3, H5 and H6": "1 O at 0.98 Å, facing 1 O at 1.75 to 1.80 Å (O–H···O 168 to 170°)", "S": "4 O (2 at 1.48 and 2 at 1.49 Å)", "O1, O3 and O5": "2 H at 0.98 Å (104 to 109° apart), 1 Co at 2.08 to 2.12 Å and 1 Cs at 3.31 to 3.70 Å", "O2 and O7": "1 S at 1.49 Å and 1 Cs at 3.05 to 3.10 Å", "O4": "1 S at 1.48 Å and 3 Cs (1 at 3.27, 1 at 3.36 and 1 at 3.48 Å)", "O6": "1 S at 1.48 Å and 2 Cs at 3.11 Å"}, "shortest_distances_of_other_pairs_Å": {"Cs–S": 3.73}, "lowest_mixture_of_other_formulas": [{"formula": "CoSO4·6H2O", "space_group": "C2/c", "share_of_atoms": 0.774, "formation_energy_eV_per_atom": -1.221, "structure_is_from": "the Materials Project"}, {"formula": "Cs2SO4", "space_group": "Pnma", "share_of_atoms": 0.226, "formation_energy_eV_per_atom": -2.128, "structure_is_from": "the Materials Project"}], "energy_above_that_mixture_meV_per_atom": -10}, "structure": {"cell": {"a": 6.371, "b": 12.794, "c": 9.305, "beta": 106.88}, "sites": [["Cs", "4e", 0.3519, 0.1464, 0.6321], ["Co", "2a", 0, 0, 0], ["H", "4e", 0.0248, 0.6835, 0.6523], ["H", "4e", 0.0779, 0.5962, 0.7759], ["H", "4e", 0.0844, 0.1285, 0.2385], ["H", "4e", 0.3118, 0.6406, 0.5214], ["H", "4e", 0.3155, 0.0972, 0.2151], ["H", "4e", 0.3335, 0.5628, 0.399], ["S", "4e", 0.2611, 0.6444, 0.1018], ["O", "4e", 0.0023, 0.1097, 0.8297], ["O", "4e", 0.0613, 0.6817, 0.1387], ["O", "4e", 0.16, 0.1112, 0.1638], ["O", "4e", 0.1999, 0.5779, 0.9663], ["O", "4e", 0.2949, 0.5663, 0.4935], ["O", "4e", 0.3906, 0.7355, 0.0782], ["O", "4e", 0.3985, 0.5819, 0.2299]], "relaxed_in": "r²SCAN+U (U = 2.3 eV on Co)", "before_relaxation": {"source": "a calculated one from the Materials Project", "space_group": "P2_1/c", "cell": {"a": 6.432, "b": 12.979, "c": 9.366, "beta": 106.94}, "sites": [["Cs", "4e", 0.3514, 0.1436, 0.6306], ["Co", "2a", 0, 0, 0], ["H", "4e", 0.0161, 0.6849, 0.6495], ["H", "4e", 0.0694, 0.5975, 0.7726], ["H", "4e", 0.0846, 0.1298, 0.2378], ["H", "4e", 0.3127, 0.6384, 0.5197], ["H", "4e", 0.3198, 0.0995, 0.2167], ["H", "4e", 0.3313, 0.5581, 0.3978], ["S", "4e", 0.26, 0.6474, 0.1017], ["O", "4e", 0.0147, 0.1113, 0.8328], ["O", "4e", 0.0617, 0.6848, 0.1401], ["O", "4e", 0.1623, 0.11, 0.1649], ["O", "4e", 0.196, 0.5831, 0.9646], ["O", "4e", 0.2944, 0.5639, 0.4931], ["O", "4e", 0.3922, 0.7376, 0.0817], ["O", "4e", 0.396, 0.5825, 0.2278]]}}, "measured": ["Measured at an unlisted temperature: a = 6.365 Å, b = 12.826 Å, c = 9.318 Å and β = 107.13° (Euler et al., Zeitschrift für Kristallographie - New Crystal Structures 218, 409, 2003; COD 8100509). The relaxed volume is 0.2% smaller. In the measured cell, the relaxed fractional coordinates put every atom but H within 0.06 Å of its measured place, and every H within 0.36 Å. A measured place of H is often rough, above all where it was found with X-rays, which hardly see H and put it too near the atom that it is bonded to."], "notes_on_the_results": {"notes": ["The lowest orders that were compared lie within 1 meV per magnetic atom of each other, so in this method the crystal would order only below about 10 K, if at all, unless other pairs of spins couple more strongly.", "The relaxed crystal is itself among the listed phases, one from the Materials Project, and the Materials Project or the COD lists a sample in its space group.", "The magnetic order is undecided, since the lowest states are too close to rank with confidence.", "Occupations of the d shells' natural orbitals, out of 1 for each spin, with U = 2.3 eV on Co: Co, majority 1.00 × 5 and minority 1.00 × 2, 0.11, 0.09, 0.02.", "The electrons with a U may settle in several states, and this is the lowest that a search found in this cell.", "The band gap is direct, at the zone-boundary point k = (0.5, 0, 0). Both edges of the gap belong to the minority spin. Here k is in the reciprocal axes of the conventional cell."]}, "run_times": {"relaxation_and_ground_state": ["The learned potential PET-OMat, first guess at the structure, which DFT may not use (62 atoms): 21 s on 4 vCPUs (AMD EPYC).", "r²SCAN+U single point, 17 runs: from 9 s (62 atoms, 12 k-points, light settings) to 71 s (62 atoms, 63 k-points, spin-polarised) on 16 vCPUs, summing to 7.2 min.", "r²SCAN+U search for the lowest filling of the orbitals, 2 runs (62 atoms, 6 k-points, spin-polarised, light settings): 37 s to 6.5 min each on 16 vCPUs (AMD EPYC).", "r²SCAN+U relaxation (62 atoms, 12 k-points, spin-polarised, 7 steps): 49 s on 16 vCPUs (AMD EPYC).", "r²SCAN+U single point with band energies, 2 runs (62 atoms, 63 k-points, spin-polarised): 2.0 min (bands at 71 k-points) and 3.5 min (bands at 33 k-points) on 16 vCPUs.", "Together these used 5.5 vCPU-hours."]}}